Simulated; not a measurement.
{"film": "amorphous InGaZnO₄", "defect": "an oxygen vacancy", "series": "Oxygen vacancies in amorphous InGaZnO₄, from site to site", "method": "Plane-wave PAW DFT in our DFT code, at the one k-point (¼, ¼, ¼) and at the film's own fixed lattice. r²SCAN found the structures, with the middle of a smooth cutoff at 330 eV in the searches and then at 540 eV. HSE06, DD-PBE0 and HISS are single points at those structures, at 510 eV. DD-PBE0 has 1/ε∞ = 0.276 of exact exchange, by the film's calculated ε∞, and HISS is a double range-separated hybrid. An even number of electrons was relaxed without spin, and then tested for a lower magnetic state in r²SCAN, but in the hybrids only at saddles with a narrow gap. \"HSE06, relaxed\" is no single point, but has each structure converged again in HSE06. At each charge DFT relaxed starting structures about the site, and for a full shell that stayed there a learned potential proposed more. The lowest form at the site was taken, which needn't be the lowest in the cell. Where hops were searched, it then settled, step by step, into any lower minimum that it reaches with its electrons kept, either over less than 0.2 eV or, if that minimum is no hop away, by a way no higher than its lowest hop. Values are for the settled form unless they say otherwise. A vacancy lies at that O site of the perfect film which is left over when all O are matched to those by the least movement, so it can move while trapped electrons stay on some of the same metals. An ionised one often settles at another site, and its main level then includes that move. Annealing, which wasn't done, would let an ionised one find lower sites and the glass close up further about it, and so raise its levels. A formation energy has the Fermi level at the conduction edge, counts O from ½O₂ and H from ½H₂ at rest, and has Kumagai and Oba's correction for a charge's images. A level (q/q′) is the Fermi level at which those charges tie. Levels are counted from the same method's conduction edge in the perfect cell, with its atoms at rest, so a negative one is in the gap and a positive one in the band. That edge is at Γ, from a 2×2×2 mesh. Electrons that spread over more than a quarter of the atoms are the band's, and give no value. Atoms' shares and charges, lengths and harmonic wavenumbers are r²SCAN's. A free energy adds the ideal gas and three modes for each atom that comes or goes, and no other change in the film's vibrations or edges. To see whether the glass itself had relaxed, each full shell's form was undone, with any missing O put back in the best of up to 25 holes. A form one hop away wasn't, and may include such a gain. It's the end of one of the lowest few hops, and others may end lower. In, Ga and Zn count as bonded to O within 2.65, 2.35 and 2.5 Å, and to H within 2.45, 2.2 and 2.25. A bond to O is broken or made if it passes that by 0.15 Å on both sides. Coordinates are in Å from the O, the vacant site, the H or the middle of two H.", "film's_making": "The film is modelled by 8 cubic, periodic and stoichiometric cells of 168 atoms, with no surface and no hydrogen of their own. A learned potential cooled each from a melt, at 10 K/ps from 1,900 to 700 K, at no pressure. r²SCAN relaxed the cells to zero pressure, though a cube keeps a shear stress of about 1 GPa, and aged them: it put a vacancy (neutral, and +2) or a proton at each O, or a hydride beside each metal atom, relaxed, undid that and relaxed again, and kept any form that was over 0.04 eV lower with no O–O or metal–metal bond. A wider search can still find lower ones. A sputtered or ALD film isn't made so, and its structure may differ.", "known_errors": "At 34 sites r²SCAN's search was repeated with twice the effort and another seed. Of their 60 forms, 49 kept their energy within 0.05 eV. Seven came out lower, by up to 0.4 eV (about 30% of r²SCAN's gap), and four higher, by up to 0.75. Forms in five compositions were relaxed again in cells eight times as large, in r²SCAN at the lower cutoff and with no new search. Some bare vacancies then gave their electrons to the band, and fell by 0.4 to 1.5 eV (30% of r²SCAN's gap or more), so the small cell can hold forms that a film wouldn't. They were all three neutral ones whose filled level lay within 0.3 eV of the conduction edge, three of 13 from there to 0.7, and seven of nine at +1 within 0.6, but none of 13 deeper forms. With electrons kept at the defect, 39 levels moved by 0.05 eV (root mean square; 4% of that gap), and 81 formation energies by 0.06, but 20 others, in which more than five atoms move over 0.5 Å, by 0.18 (15%). At the same structures, 16 r²SCAN levels differed in VASP by 0.04 eV, and 40 formation energies by 0.07 (root mean squares; 3 and 5% of the gap). From each method's conduction edge, 29 levels lay on average 0.57 eV higher in r²SCAN than in the RPA with G₀W₀'s edge, and 0.40 higher in HSE06 (19 and 14% of G₀W₀'s gap). DD-PBE0's and HISS's differed from the RPA's by 2 and 5% of it (root mean squares), though their gaps are 17% wider. Where the ionised vacancy barely stays at its site, how far it settles depends on the search. ", "lab_check": "We found no measured thermodynamic level or formation energy of this defect in an amorphous film, so those and their trends with composition are unchecked. In crystalline ZnO, each method makes the vacancy deep, with no stable +1 charge, as is observed. Its filled level's depth there was 32% (1.0 eV) less than its absorption peak's energy in HSE06, which misses our bar of 0.8 eV, and 9 to 11% less in DD-PBE0 and HISS. With no bar set, 53 neutral vacancies' filled levels in amorphous InGaZnO₄ were compared with the mean optical depths of states in two sorts of transistor, which were put down to vacancies only by comparison with DFT. On average HSE06's were 17 and 31% too shallow, DD-PBE0's 36 and 13% too deep, and HISS's within 15%. HSE06's gap of amorphous InGaZnO₄ is 21% under measured ones, and DD-PBE0's and HISS's are 8 to 9% over.", "cell": {"atoms": "In24 Ga24 Zn24 O96", "side_Å": 12.96, "film's_density_g/cm³": 5.84}, "site": "cell 4, site 122 (In2Zn), an O that was chosen at random, apart from its cell's others", "that_O_in_the_perfect_film": {"its_metals_(and_how_many_O_each_has)": "Zn at 1.91 Å (4 O), In at 2.05 Å (5 O), In at 2.11 Å (6 O)", "Bader_charge_e": -1.27, "electron's_potential_energy_over_the_mean_at_O_eV": 0.32, "atoms_within_3.5_Å_xyz": "O 0.00 0.00 0.00; Zn -1.44 1.19 -0.40; In 1.85 0.62 -0.64; In 0.16 -1.03 1.84; Zn -0.37 -0.71 -2.38; O 2.30 -0.22 1.40; O -2.21 -0.33 -1.67; O -1.91 -1.56 1.51; O 1.16 0.44 -2.62; O -0.51 2.64 1.42; Zn -2.54 -1.75 -0.40; O 2.33 -2.00 -0.69; O -0.08 -2.57 -1.95; O 1.46 2.88 -0.97; O -3.02 1.19 0.97; O 0.32 -3.20 1.17; Ga 0.91 -3.25 -0.57; O -1.44 2.67 -1.61; O -0.81 0.36 3.35"}, "cell's_gap_eV": {"r²SCAN": 1.54, "HSE06": 2.65, "DD-PBE0": 3.6, "HISS": 3.55, "HSE06, relaxed": 2.73}, "calculated_static_permittivity_in_the_correction": 13.1, "charges": [{"charge": "+2", "starting_structures": "28, of which 23 went to another place or bonding", "has_settled_at_another_O_site": {"its_metals_(and_how_many_O_each_has)": "In at 2.06 Å (6 O), In at 2.07 Å (5 O), In at 2.13 Å (5 O)", "Bader_charge_e": -1.28, "electron's_potential_energy_over_the_mean_at_O_eV": 0.84}, "from_the_chosen_site_Å": 4.08, "film's_change": {"furthest_move": "O by 2.46 Å", "move_over_0.5_Å": "2 O", "bonds_broken": "2 In–O and 1 Ga–O", "bonds_made": "1 In–O, 1 Ga–O and 1 Zn–O"}, "atoms_within_3.5_Å_xyz": "O 1.02 0.81 -1.17; In -1.04 0.92 -1.61; In 0.70 -1.93 -0.77; In 0.61 -0.16 2.33; O 1.24 -1.78 1.21; O -0.79 -1.22 -2.12; O -1.43 0.10 2.27; O -1.76 2.18 -0.04; O 1.82 1.44 1.78; Ga -1.90 1.85 1.76; In 2.36 2.31 -0.21; Ga 2.37 0.17 -2.46; O 2.30 -1.61 -2.05", "formation_energy_eV": {"r²SCAN": 2.88, "HSE06": 3.07, "DD-PBE0": 3.93, "HISS": 4.1, "HSE06, relaxed": 3.12}, "of_which_the_images'_correction_in_r²SCAN_eV": 0.48, "formation_energy_at_the_chosen_site,_before_it_settles_eV": {"r²SCAN": 3.08, "HSE06": 3.3, "DD-PBE0": 4.17, "HISS": 4.4, "HSE06, relaxed": 3.33}}, {"charge": "+1", "starting_structures": "3, of which 3 gave electrons to the conduction band", "no_form": "r²SCAN found none here, and the hybrids weren't tried."}, {"charge": "0", "starting_structures": "33", "trapped_electrons": {"of_the_highest_filled_level": "In with 4 O has 20% (and gains 0.69 e), Zn with 4 O has 13% (and gains 0.28 e)", "closest_of_those_metals": "In–Zn at 2.88 Å, against 3.35 in the perfect film"}, "film's_change": {"furthest_move": "In by 0.29 Å"}, "atoms_within_3.5_Å_xyz": "Zn -1.27 1.12 -0.41; In 1.58 0.72 -0.63; In 0.20 -1.05 1.91; O 2.18 -0.29 1.44; O -2.06 -0.33 -1.64; Zn -0.33 -0.77 -2.55; O -1.82 -1.49 1.44; O 1.16 0.42 -2.71; O -0.50 2.61 1.37; Zn -2.54 -1.76 -0.46; O 2.32 -2.06 -0.71; O -0.10 -2.58 -1.95; O -2.97 1.18 0.92; O -1.42 2.65 -1.60; O 0.32 -3.20 1.16; Ga 0.91 -3.29 -0.58; O -0.78 0.36 3.36", "trapped_electrons'_Kohn–Sham_level_eV": {"r²SCAN": -0.5, "HSE06": -1.04, "DD-PBE0": -1.86, "HISS": -1.47, "HSE06, relaxed": -1.14}, "formation_energy_eV": {"r²SCAN": 3.59, "HSE06": 3.35, "DD-PBE0": 3.43, "HISS": 3.85, "HSE06, relaxed": 3.35}}], "level_(+2/0)_from_the_conduction_edge_eV": {"r²SCAN": 0.35, "HSE06": 0.14, "DD-PBE0": -0.25, "HISS": -0.13, "HSE06, relaxed": 0.12}, "stable_charge_at_the_conduction_edge,_before_any_hop": {"r²SCAN": "+2", "HSE06": "+2", "DD-PBE0": "0", "HISS": "0", "HSE06, relaxed": "+2"}, "those_methods_agree_on_it": false, "levels_with_every_charge_at_the_chosen_site_eV": {"(+2/0)": {"r²SCAN": 0.25, "HSE06": 0.03, "DD-PBE0": -0.37, "HISS": -0.27, "HSE06, relaxed": 0.01}}, "repeats": [{"method": "Exact exchange with RPA correlation in our DFT code, on r²SCAN's orbitals, with a screening cutoff of 200 eV and at the same k-point and structures. The program warns of so coarse a mesh, but in one InGaZnO₄ cell a 2×2×2 one moved a level and two barriers by under 0.01 eV (about 1% of a barrier). The gap and the edge are G₀W₀'s, on r²SCAN, with a 2×2×2 mesh and a screening cutoff of 100 eV, and the images' correction is r²SCAN's.", "cell's_gap_eV": 3.13, "level_(+2/0)_from_the_conduction_edge_eV": -0.19}], "notes": ["At charge +2, a plain relaxation, as the O left it, took the vacancy to another site, and lower than its form at the chosen site settled, so it settled from there instead."], "note_on_the_runs": "A run of rough relaxations has up to four, with the time of all and the steps of the longest.", "run_times": ["rough r²SCAN relaxations of a search, in our DFT code, 10 runs (167 to 168 atoms): 55 to 608 s each on 4 vCPUs (AMD EPYC).", "relaxations with a learned potential, and not DFT, 2 runs (167 atoms): 6 to 9 s each on one shared H100.", "rough r²SCAN relaxations of a search, in our DFT code, 27 runs (167 to 168 atoms): 43 to 603 s each on 8 vCPUs (AMD EPYC, Intel Xeon).", "r²SCAN relaxation and single point, in our DFT code, 3 runs (167 atoms): 208 to 587 s each on 8 vCPUs (AMD EPYC, Intel Xeon).", "single points in HSE06, DD-PBE0, HISS, with the search for lower states, in our DFT code, 2 runs (167 atoms): 60 to 66 s each on one H100.", "HSE06 relaxation and single point, in our DFT code, 2 runs (167 atoms): 22 to 32 s each on one H100.", "single points in HSE06, DD-PBE0, HISS, with the search for lower states, in our DFT code, 2 runs (167 to 168 atoms): 37 to 51 s each on one H200.", "HSE06 relaxation and single point, in our DFT code, 2 runs (167 to 168 atoms): 23 to 25 s each on one H200.", "the molecule O₂ in each method, in our DFT code (2 atoms): 231 s on 8 vCPUs (AMD EPYC).", "r²SCAN force constants by finite differences, in our DFT code (168 atoms): 208 s on 8 vCPUs (AMD EPYC).", "single point with r²SCAN, then GW, in our DFT code (168 atoms): 41 s on one H200.", "single point with r²SCAN, then the RPA, in our DFT code (167 atoms): 105 s on one H100.", "single point with r²SCAN, then the RPA, in our DFT code (167 atoms): 91 s on one H200.", "r²SCAN relaxation and single point, in our DFT code (168 atoms): 13 s on one H200.", "single points in r²SCAN, HSE06, DD-PBE0, HISS, with the search for lower states, in our DFT code (168 atoms): 118 s on one H200.", "single points in HSE06, with the search for lower states, in our DFT code (168 atoms): 38 s on one H200."]}